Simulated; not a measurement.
{"formula": "Y6IrI10", "space_group": "P-1", "property": "magnetic ground state among collinear orders", "method": {"name": "r²SCAN+rVV10", "program": "dft", "known_error": "On insulators without a U in our tests, it told rightly whether a magnet has a net moment or is an antiferromagnet in 124 of 135, missed measured ordered moments by 0.4 μB on average, and gave an order to 9 of 22 that really have none. Its competing phases and elements may have used one too. Put on one zero, their energies agreed within 0.13 meV per atom in nine of ten, but about one magnetic run in fifty ended in another state."}, "notes": ["The moments are spins alone, and a site's is that within a sphere whose radius is about 0.4 of its atom's shortest bond.", "A label such as Y1 counts that element's sites, in the structure's order.", "The values with spin–orbit coupling rest on a further run, with no atom moved and the spins started along c. All the others leave it out."], "caution": "Some of these results are doubtful; see the notes after them.", "values": {"magnetic_order": "ferromagnetic", "kind_of_order_is_decided_in_this_method": false, "net_moment_μB_per_formula_unit": 1.0, "magnetisation_T": 0.019, "site_moments_μB": {"Y1": 0.06, "Y2": 0.05, "Y3": 0.04, "Ir": -0.05}, "with_spin_orbit": {"net_spin_moment_μB_per_formula_unit": 0.95}, "without_it_on_the_same_k_points": {"net_spin_moment_μB_per_formula_unit": 1.0}, "list_of_orders": [{"order": "parallel spins", "energy_meV_per_magnetic_atom": 0}, {"order": "no moments", "energy_meV_per_magnetic_atom": 14.4}]}, "structure": {"cell": {"a": 7.621, "b": 9.524, "c": 9.621, "alpha": 107.77, "beta": 97.2, "gamma": 105.14}, "sites": [["Y", "2i", 0.0294, 0.7171, 0.9163], ["Y", "2i", 0.115, 0.0403, 0.7532], ["Y", "2i", 0.3583, 0.1288, 0.1693], ["Ir", "1a", 0, 0, 0], ["I", "2i", 0.0876, 0.3736, 0.8162], ["I", "2i", 0.209, 0.7316, 0.6428], ["I", "2i", 0.2705, 0.0919, 0.468], ["I", "2i", 0.3615, 0.4615, 0.2771], ["I", "2i", 0.451, 0.8102, 0.0932]], "relaxed_in": "r²SCAN+rVV10", "starting_structure": "a calculated one from the Materials Project"}, "ground_state": {"method": "r²SCAN+rVV10", "program": "dft", "energy_above_hull_meV_per_atom": 0}, "notes_on_the_results": {"notes": ["By their coarse meshes of k-points, the list's energies can be several meV off.", "The magnetic order is undecided, since a rougher run with opposed spins, which are slight within the atomic spheres, ended near or below parallel spins and wasn't followed up. The values are for the lowest of the other states. The pairs that I bridges at over 140° are Y–I–Y at 6.36 Å (169 to 171°) and 6.38 Å (172°), all parallel.", "No state is clearly lower than this one, of those found from ten collinear starts. The list's distances and energies, per Y or Ir atom, are from rougher runs with fewer k-points, on the structure relaxed from parallel spins. With the two compared states relaxed and with the full k-points, the best other state lies 13.8 meV per Y or Ir atom higher. One rougher run, whose opposed spins are slight within the atomic spheres, ended level with parallel spins, and isn't counted among the other states. So parallel spins may lead by less or not at all.", "In r²SCAN+rVV10, a gap as narrow as this crystal's is often half the real one, or less."]}}